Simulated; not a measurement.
{"formula": "Ca[B(OH)4]2", "space_group": "P-1", "property": "dielectric response", "method": {"name": "r²SCAN perturbation theory for the field, and r²SCAN+rVV10 finite displacements for the vibrations, at 0 K", "program": "dft"}, "notes": ["Harmonic stretches of bonds to H lie several per cent above the real ones.", "Any group that turns in the real crystal, and would add to the static permittivity, is held here in one orientation.", "The indices and the reflectance, at normal incidence, hold well below the gap and above the vibrations, and the polarisability is by Clausius and Mossotti's relation. A single permittivity is a mean over directions, and the single index and the reflectance follow from the mean electronic permittivity. The principal indices are listed lowest first, and the birefringence is their spread.", "Tensors have x along a and y in the plane of a and b, and a Born tensor is that of the atom at its site's listed position, with a row for each direction of the field. An element's sites are numbered in the structure's order.", "The listed frequencies are harmonic, at Γ and transverse, with each degenerate set given once. Stability away from Γ wasn't calculated.", "The remaining notes are on the crystal's structure and ground state.", "The gap in r²SCAN+rVV10 is typically 20 to 30% too narrow, by our tests."], "values": {"static_permittivity": 6.41, "electronic_permittivity": 2.56, "ionic_permittivity": 3.85, "refractive_index": 1.6, "principal_refractive_indices": [1.585, 1.6, 1.616], "birefringence": 0.031, "reflectance_below_the_gap": 0.053, "electronic_polarisability_Å3_per_formula_unit": 11.5, "static_permittivity_tensor": [[7.17, -0.12, 0.58], [-0.12, 6.01, -0.09], [0.58, -0.09, 6.04]], "electronic_permittivity_tensor": [[2.51, 0, 0], [0, 2.61, 0.01], [0, 0.01, 2.56]], "born_charges_e": [{"site": "Ca", "mean": 2.4, "tensor": [[2.44, 0.02, 0.04], [0.02, 2.29, -0.07], [0.01, -0.1, 2.47]]}, {"site": "H1", "mean": 0.46, "tensor": [[0.43, -0.03, 0], [-0.04, 0.42, 0.04], [-0.01, 0.02, 0.53]]}, {"site": "H2", "mean": 0.64, "tensor": [[1.0, -0.31, -0.24], [-0.35, 0.47, 0.11], [-0.21, 0.1, 0.45]]}, {"site": "H3", "mean": 0.59, "tensor": [[0.56, 0.32, -0.01], [0.33, 0.83, 0.05], [-0.01, 0.02, 0.37]]}, {"site": "H4", "mean": 0.62, "tensor": [[0.34, -0.08, -0.1], [-0.07, 0.53, 0.35], [-0.11, 0.37, 0.99]]}, {"site": "H5", "mean": 0.53, "tensor": [[0.48, -0.09, 0.01], [-0.13, 0.77, -0.07], [0.01, -0.09, 0.35]]}, {"site": "H6", "mean": 0.63, "tensor": [[0.5, -0.27, 0.03], [-0.35, 1.03, -0.15], [0.05, -0.13, 0.35]]}, {"site": "H7", "mean": 0.66, "tensor": [[0.63, 0.45, 0], [0.44, 0.98, 0.06], [0, 0.06, 0.36]]}, {"site": "H8", "mean": 0.61, "tensor": [[0.44, -0.08, 0.27], [-0.08, 0.36, -0.15], [0.24, -0.14, 1.03]]}, {"site": "B1", "mean": 2.22, "tensor": [[2.29, 0.07, 0.05], [0.1, 2.27, 0.04], [0.06, 0.05, 2.1]]}, {"site": "B2", "mean": 2.27, "tensor": [[2.17, -0.04, -0.02], [0.12, 2.28, -0.07], [0.01, -0.1, 2.36]]}, {"site": "O1", "mean": -1.32, "tensor": [[-1.32, -0.15, 0.22], [-0.12, -1.28, 0.2], [0.25, 0.17, -1.37]]}, {"site": "O2", "mean": -1.5, "tensor": [[-1.38, 0.15, -0.04], [0.2, -1.85, 0.07], [0, 0.08, -1.28]]}, {"site": "O3", "mean": -1.48, "tensor": [[-1.66, 0.02, -0.24], [-0.06, -1.39, -0.21], [-0.27, -0.21, -1.4]]}, {"site": "O4", "mean": -1.45, "tensor": [[-1.18, 0, -0.03], [0.09, -1.69, -0.21], [-0.08, -0.15, -1.49]]}, {"site": "O5", "mean": -1.34, "tensor": [[-0.97, 0.08, 0.09], [0.05, -1.3, -0.27], [0.08, -0.19, -1.75]]}, {"site": "O6", "mean": -1.52, "tensor": [[-1.91, -0.08, -0.3], [-0.11, -1.32, -0.06], [-0.29, -0.07, -1.33]]}, {"site": "O7", "mean": -1.5, "tensor": [[-1.48, -0.16, 0.3], [-0.19, -1.53, 0.21], [0.33, 0.06, -1.5]]}, {"site": "O8", "mean": -1.5, "tensor": [[-1.4, 0.18, -0.06], [0.17, -1.88, 0.14], [-0.07, 0.25, -1.23]]}], "infrared_active_frequencies_cm-1": [143, 150, 173, 176, 192, 205, 225, 233, 243, 250, 263, 287, 356, 407, 426, 433, 456, 501, 526, 530, 543, 552, 557, 579, 740, 756, 761, 793, 826, 853, 883, 901, 929, 939, 956, 979, 1009, 1040, 1080, 1185, 1226, 1242, 1289, 1298, 1327, 1342, 3227, 3285, 3311, 3359, 3383, 3470, 3607, 3752], "permittivity_that_each_adds": [0.19, 0.08, 0.59, 0.21, 0.48, 0.47, 0.09, 0.13, 0.13, 0.07, 0.01, 0.13, 0.08, 0.0, 0.0, 0.01, 0.05, 0.13, 0.01, 0.01, 0.02, 0.01, 0.01, 0.0, 0.0, 0.01, 0.0, 0.06, 0.08, 0.05, 0.08, 0.16, 0.05, 0.07, 0.0, 0.02, 0.02, 0.03, 0.06, 0.01, 0.02, 0.03, 0.03, 0.01, 0.03, 0.01, 0.02, 0.03, 0.0, 0.02, 0.0, 0.01, 0.01, 0.0], "other_optical_frequencies_cm-1": [80, 120, 131, 157, 167, 183, 198, 198, 208, 220, 233, 239, 251, 265, 306, 375, 384, 426, 440, 456, 510, 520, 536, 551, 553, 569, 600, 701, 749, 763, 780, 826, 843, 876, 902, 929, 957, 980, 990, 1022, 1067, 1143, 1201, 1229, 1247, 1282, 1305, 1355, 1395, 3196, 3272, 3290, 3352, 3402, 3460, 3611, 3739], "highest_polar_longitudinal_frequency_cm-1": 3760}, "measured": ["Measured: refractive index 1.572 (frolovite, at 589 nm)."], "structure": {"cell": {"a": 5.599, "b": 7.79, "c": 7.701, "alpha": 64.79, "beta": 71.62, "gamma": 71.89}, "sites": [["Ca", "2i", 0.1733, 0.2408, 0.3069], ["H", "2i", -0.0681, 0.869, 1.0111], ["H", "2i", 0.1359, 0.7931, 0.2905], ["H", "2i", 0.1235, 0.3789, 0.7049], ["H", "2i", 0.3446, 0.4522, 0.4564], ["H", "2i", 0.195, 0.5909, 0.9647], ["H", "2i", 0.3647, 0.801, 0.578], ["H", "2i", 0.4449, 0.0635, 0.7891], ["H", "2i", 0.4347, 0.821, 0.0519], ["B", "2i", 0.1723, 0.9752, 0.7368], ["B", "2i", 0.3933, 0.4425, 0.7871], ["O", "2i", 0.0071, 0.1477, 0.1138], ["O", "2i", 0.0537, 0.1833, 0.6773], ["O", "2i", 0.1897, 0.4934, 0.6744], ["O", "2i", 0.2297, 0.9193, 0.5655], ["O", "2i", 0.2835, 0.4588, 0.9772], ["O", "2i", 0.4036, 0.9412, 0.8084], ["O", "2i", 0.4304, 0.42, 0.3378], ["O", "2i", 0.467, 0.7582, 0.1858]], "relaxed_in": "r²SCAN+rVV10", "starting_structure": "a calculated one from the Materials Project"}, "ground_state": {"method": "r²SCAN+rVV10", "program": "dft", "energy_above_hull_meV_per_atom": 4, "magnetic_order": "none"}, "notes_on_the_results": {"notes": ["Light that passes straight through the layers has indices of 1.585 and 1.602, which differ by 0.017.", "For a field straight across the layers the static permittivity is 5.93. Of the 3.85 that the ions add to the mean permittivity, 0.59 comes from the vibration at 173 cm⁻¹ (kinetic energy 69% O and 21% Ca), 0.48 from that at 192 cm⁻¹ (70% O and 24% Ca) and 0.47 from that at 205 cm⁻¹ (55% Ca and 40% O). The lowest vibration that adds 0.1 or more is at 143 cm⁻¹ (88% O), and adds 0.19. The polar vibrations' mean frequency, weighted by what each adds and taken over inverse squares, is 226 cm⁻¹.", "The lowest optical vibration's kinetic energy is 65% O, 17% Ca and 10% H, and the highest one's 94% H.", "The structure's symmetry forbids piezoelectricity."], "on_the_method": {"known_error": "In our tests against measurements, in r²SCAN, electronic permittivities of main-group and closed-shell compounds were typically 4% too high (65 crystals), and static ones under 20 were 4% off (85, mostly measured at room temperature), but no tested crystal was molecular or hydrogen-bonded."}}, "run_times": {"this_property": ["r²SCAN+rVV10 finite-difference Γ-point phonons with their ground state (38 atoms, 36 k-points): 10 min on 16 vCPUs (Intel Xeon).", "r²SCAN DFPT permittivity and Born charges with their ground state (38 atoms, 36 k-points, further k-points of its own for the field's response): 23 s on 16 vCPUs (Intel Xeon).", "Together these used 2.9 vCPU-hours."]}}